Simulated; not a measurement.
{"formula": "PdAg2Au6", "space_group": "C2/m", "property": "Bader charges", "method": {"name": "r²SCAN, with Bader's analysis of the density", "program": "our DFT code", "known_error": "In our tests on over 100 crystals, our DFT code's and VASP's mean charges of an element differed by 0.01 e in the median, and by about 0.3 e at most, in perchlorates, where our DFT code's match a calculation with all the electrons."}, "notes": ["A Bader charge is not an oxidation state: in a salt it's usually smaller, and in an alloy it also counts how the atoms share the space.", "Our own script averages the atoms' charges, and gives any maximum of the density on a bond between two like atoms of a non-metal or metalloid to those atoms.", "Electrons between the atoms, as in an electride, count as an atom's unless the density has a maximum there.", "The values leave out spin–orbit coupling.", "The remaining notes are on the crystal's structure and ground state.", "The crystal's structure is within 0.1 Å of space group Immm."], "structure": {"cell": {"a": 9.642, "b": 7.882, "c": 4.81, "beta": 119.29}, "sites": [["Pd", "2a", 0, 0, 0], ["Ag", "4i", 0.3322, 0, 0.3326], ["Au", "4h", 0, 0.1797, 0.5], ["Au", "8j", 0.1649, 0.3149, 0.1647]], "relaxed_in": "r²SCAN", "starting_structure": "a calculated one from the Alexandria database"}, "values": {"mean_charges_e": {"Pd": 0.03, "Ag": 0.26, "Au": -0.09}, "mean_basin_volumes_Å3": {"Pd": 16.2, "Ag": 15.7, "Au": 18.6}}, "ground_state": {"method": "r²SCAN", "program": "our DFT code", "energy_above_hull_meV_per_atom": 68, "magnetic_order": "none"}, "run_times": {"this_property": ["Our DFT code, r²SCAN single point with Bader charges (9 atoms, 600 k-points): 17 s on 16 vCPUs (AMD EPYC)."]}}